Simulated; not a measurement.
{"formula": "La3Au4Si4", "space_group": "Immm", "property": "Bader charges", "method": {"name": "r²SCAN, with Bader's analysis of the density", "program": "our DFT code", "known_error": "In our tests on over 100 crystals, our DFT code's and VASP's mean charges of an element differed by 0.01 e in the median, and by about 0.3 e at most, in perchlorates, where our DFT code's match a calculation with all the electrons."}, "notes": ["Sites are numbered by element in the order of the structure's list, and are given only where an element's atoms differ by 0.05 e or more.", "A Bader charge is not an oxidation state: in a salt it's usually smaller, and in an alloy it also counts how the atoms share the space.", "Our own script averages the atoms' charges, and gives any maximum of the density on a bond between two like atoms of a non-metal or metalloid to those atoms.", "Electrons between the atoms, as in an electride, count as an atom's unless the density has a maximum there.", "The values leave out spin–orbit coupling."], "caution": "The crystal's structure or ground state is in some doubt; see the notes after the results.", "values": {"mean_charges_e": {"La": 1.56, "Au": -0.84, "Si": -0.33}, "charges_of_unlike_sites_e": {"Si1": -0.55, "Si2": -0.11}, "mean_basin_volumes_Å3": {"La": 21.2, "Au": 23.1, "Si": 19.4}}, "structure": {"cell": {"a": 4.497, "b": 7.07, "c": 14.667}, "sites": [["La", "2a", 0, 0, 0], ["La", "4j", 0.5, 0, 0.3688], ["Au", "8l", 0, 0.3044, 0.3387], ["Si", "4h", 0, 0.1716, 0.5], ["Si", "4i", 0, 0, 0.2163]], "relaxed_in": "r²SCAN", "starting_structure": "a guess, made by putting other elements into a structure that a learned potential had relaxed, and scaling its cell"}, "ground_state": {"method": "r²SCAN", "program": "our DFT code", "energy_above_hull_meV_per_atom": 106, "magnetic_order": "none"}, "notes_on_the_results": {"notes": ["The remaining notes are on the crystal's structure and ground state.", "The crystal lies 106 meV per atom above another structure of this formula, one from OQMD in space group Immm too but with its atoms arranged differently."]}, "run_times": {"this_property": ["Our DFT code, r²SCAN single point with Bader charges (11 atoms, 432 k-points): 8 s on 16 vCPUs (AMD EPYC)."]}}